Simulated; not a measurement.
{"formula": "In3AlP4", "space_group": "P-43m", "property": "point defect", "of": {"defect": "P vacancy"}, "method": {"name": "HSE06 supercell at one k-point, with the atoms held where r²SCAN left them after a search in PBEsol, and corrected for its size", "program": "VASP 6.6.1, with our DFT code for the band gap and the permittivities, and pydefect 0.10.1 for the correction", "known_error": "Seven anion vacancies' levels were 0.5 eV from measured ones on average."}, "notes": ["The remaining notes are on the crystal's structure and ground state.", "The gap in r²SCAN is typically 20 to 30% too narrow, by our tests."], "structure": {"cell": {"a": 5.793}, "sites": [["In", "3c", 0, 0.5, 0.5], ["Al", "1a", 0, 0, 0], ["P", "4e", 0.2386, 0.2386, 0.2386]], "relaxed_in": "r²SCAN", "starting_structure": "a calculated one from the Alexandria database"}, "values": {"host_band_gap_eV": 2.0, "stable_charges": [3, 1, -1], "further_charges_may_be_stable": true, "transition_levels": [{"charges": "+3/+1", "above_valence_band_eV": 0.33, "below_conduction_band_eV": 1.67}, {"charges": "+1/-1", "above_valence_band_eV": 1.31, "below_conduction_band_eV": 0.69}]}, "ground_state": {"method": "r²SCAN", "program": "our DFT code", "energy_above_hull_meV_per_atom": 9, "magnetic_order": "none"}, "notes_on_the_results": {"notes": ["Charges from +3 to −3 were calculated, in a supercell of 48 atoms whose images lie 10.0 Å apart. There, at one mean-value k-point, away from Γ, VASP relaxed 19 defect structures with PBEsol, and then, with r²SCAN, the best at each charge that the defect held. A relaxation stops, often at its first step in the second functional, once it is predicted to gain under 4 meV more in the first or 8 meV in the second, and that gain is counted. One that runs out of steps may have up to 50 meV left. The size correction (after Kumagai and Oba) uses a static permittivity of 11.7.", "VASP then ran HSE06 on seven of the defect's structures and on the perfect cell, with the atoms held. Those are the states that were stable in r²SCAN or might become so, and the hybrid hasn't tested any other charge. The valence-band top is the perfect cell's highest level, moved by r²SCAN's step from its k-point to the true top, and the gap of 2.0 eV is HSE06's by our DFT code.", "As the Fermi level rises through the gap, the defect's charge goes from +3 to +1, then −1. (+3/+1) lies 0.33 eV above the valence-band top and 1.67 eV below the conduction-band bottom. It takes more than one electron at once (negative U), and there the charge +2 lies 0.18 eV higher. (+1/−1) lies 1.31 eV above the valence-band top and 0.69 eV below the conduction-band bottom. It takes more than one electron at once, but there the charge 0 lies 0.04 eV higher, so near that a negative U isn't shown.", "Counting from the valence-band top, the study from r²SCAN's energies, in the same gap, has (+3/+1) at 0.22 eV; (+1/−1) at 1.24 eV.", "At a charge of +3, its nearest Al (at first 2.39 Å away) moves about 0.6 Å outwards, and its 3 nearest In (at first 2.55 Å away) move about 0.5 Å outwards. At a charge of +1, its nearest Al (at first 2.39 Å away) moves about 0.55 Å outwards, and its 3 nearest In (at first 2.55 Å away) move about 0.25 Å inwards. At a charge of −1, its nearest Al (at first 2.39 Å away) moves about 0.05 Å inwards, and its 3 nearest In (at first 2.55 Å away) move by 0.3 to 0.6 Å inwards."]}, "run_times": {"this_property": ["Our DFT code, r²SCAN single point (8 atoms, 54 k-points): 5 s on 4 vCPUs (AMD EPYC).", "Our DFT code, HSE06 single point with band energies (8 atoms, 54 k-points, bands at 1 k-point): 16 s on 16 vCPUs (AMD EPYC).", "Our DFT code, r²SCAN single point with band energies (8 atoms, 5×5×5 k-mesh, bands at 4 k-points): 6 s on 4 vCPUs (AMD EPYC).", "Our DFT code, r²SCAN DFPT Γ-point phonons, permittivity and Born charges with their ground state (8 atoms, 5×5×5 k-mesh, further k-points of its own for the field's response): 20 s on 16 vCPUs (AMD EPYC).", "pydefect, finite-size charge corrections, 28 runs: 2 to 3 s each on 4 vCPUs (AMD EPYC), summing to 62 s.", "Its runs, timed or not, include those on the perfect crystal, and the semilocal search for the defect's structures."]}}